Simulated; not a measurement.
{"formula": "Fr3PaS4", "space_group": "Cmmm", "property": "relaxed structure and formation energy", "method": {"name": "r²SCAN+rVV10", "program": "dft", "known_error": "On compounds of Pa to Cm in our tests, with or without rVV10, it missed over 50 measured formation enthalpies by 0.07 to 0.08 eV per atom and 147 volumes by 2.2% on average."}, "notes": ["A learned potential took the relaxation's first steps, and DFT finished it. No distortion of lower symmetry was looked for, except any that an order of spins or orbitals brings, so the crystal may be unstable against one.", "The values with spin–orbit coupling rest on a further run, with no atom moved. All the others leave it out. With Pa to Cm we haven't tested the coupling's effect on the formation energy against measurement, and it can differ much between functionals and between programs.", "The hull is built from a list of measured and predicted phases of these elements, in the same method. Most of those were relaxed by a learned potential and then loosely by DFT, which in a few left the potential's cell as it was.", "A label such as Fr1 counts that element's sites, in the structure's order.", "Our list of phases has no other structure of this formula, so none was compared.", "Nearly all the compounds of Fr from which the hull is built are copies of like elements' compounds, so a missing competing phase is likelier than usual.", "Few compounds of Pa have been made, so a missing competing phase is likelier than usual.", "Francium and protactinium have no stable isotopes, so this crystal is radioactive.", "The gap in r²SCAN+rVV10 is typically 20 to 30% too narrow, by our tests.", "With spin–orbit coupling a gap in r²SCAN+rVV10 is usually too narrow, so it needn't be nearer the real one than the gap without."], "values": {"formation_energy_eV_per_atom": -1.594, "energy_above_hull_meV_per_atom": 0, "band_gap_eV": 1.69, "gap_is_direct": false, "least_direct_gap_eV": 1.74, "density_g_per_cm3": 5.84, "volume_Å3_per_atom": 36.53, "magnetic_order": "none", "formation_energy_with_spin_orbit_eV_per_atom": -1.605, "band_gap_with_spin_orbit_eV": 1.42, "least_direct_gap_with_spin_orbit_eV": 1.46, "dimensions_of_bonding": 3, "is_polar": false, "nearest_neighbours_Å": {"Pa–S": 2.52, "Fr–S": 3.39}, "neighbours": {"Fr1": "6 S (4 at 3.74 and 2 at 4.50 Å) and 2 Fr at 4.29 Å [FrS₆ octahedron, uneven bonds, angles 70 to 110°]", "Fr2": "6 S (4 at 3.39 and 2 at 3.57 Å)", "Pa": "6 S (2 at 2.52 and 4 at 2.80 Å) [PaS₆ octahedron, uneven bonds, angles 80 to 100°]", "S1": "2 Pa at 2.80 Å (100° apart) and 4 Fr (2 at 3.57 and 2 at 3.74 Å)", "S2": "1 Pa at 2.52 Å and 5 Fr (4 at 3.39 and 1 at 4.50 Å)"}, "lowest_mixture_of_other_formulas": [{"formula": "FrPaS3", "space_group": "Pm-3m", "share_of_atoms": 0.625, "formation_energy_eV_per_atom": -1.812, "structure_is_by_analogy": true}, {"formula": "Fr2S", "space_group": "Pnma", "share_of_atoms": 0.375, "formation_energy_eV_per_atom": -1.187, "structure_is_by_analogy": true}], "energy_above_that_mixture_meV_per_atom": -16}, "structure": {"cell": {"a": 9.712, "b": 14.039, "c": 4.286}, "sites": [["Fr", "2a", 0, 0, 0], ["Fr", "4f", 0.25, 0.25, 0.5], ["Pa", "2b", 0.5, 0, 0], ["S", "4h", 0.3152, 0, 0.5], ["S", "4i", 0, 0.3203, 0]], "relaxed_in": "r²SCAN+rVV10", "before_relaxation": {"source": "a guess, made by putting other elements into another crystal's structure, with its cell estimated from like compounds, by learned potentials and a fit to DFT's volumes", "space_group": "Cmmm", "cell": {"a": 9.697, "b": 14.194, "c": 4.404}, "sites": [["Fr", "2a", 0, 0, 0], ["Fr", "4f", 0.25, 0.25, 0.5], ["Pa", "2b", 0.5, 0, 0], ["S", "4h", 0.3131, 0, 0.5], ["S", "4i", 0, 0.3188, 0]]}}, "notes_on_the_results": {"notes": ["Through its 6 S, Pa shares edges with 2 Pa. That count leaves out Fr.", "The formation energy is relative to bcc Fr (a calculated form, as the solid has never been made), tetragonal Pa and orthorhombic S₈.", "The relaxed crystal is itself among the listed phases, one built by analogy with a form of Cs₃PaS₄.", "No moments survive from a start with parallel spins.", "The band gap is indirect, from the zone-boundary point k = (0, 0, 0.5) to the zone-boundary point k = (0.5, 0.5, 0.5). The least direct gap lies at the zone-boundary point k = (0, 0, 0.5). Here k is in the reciprocal axes of the conventional cell."]}, "run_times": {"relaxation_and_ground_state": ["The learned potential PET-MAD, first guess at the structure, which DFT may not use (8 atoms): 11 s on 4 vCPUs (AMD EPYC).", "r²SCAN+rVV10 single point, 2 runs (8 atoms): 43 s (24 k-points) and 56 s (40 k-points, spin-polarised) on 4 vCPUs (Intel Xeon).", "r²SCAN+rVV10 relaxation (8 atoms, 40 k-points, 9 steps): 89 s on 4 vCPUs (AMD EPYC).", "r²SCAN+rVV10 relaxation (8 atoms, 144 k-points, 2 steps): 10 s on 16 vCPUs (AMD EPYC).", "r²SCAN+rVV10 single point with band energies, 3 runs (8 atoms, 32 k-points): from 15 s (bands at 7 k-points) to 54 s (bands at 58 k-points) on 4 vCPUs, summing to 1.7 min.", "r²SCAN+rVV10+SOC single point with band energies, 2 runs (8 atoms, 24 k-points): 53 s (bands at 11 k-points) and 81 s (with a search for the band edges over many further k-points) on 16 vCPUs.", "Together these used 59 vCPU-minutes."]}}